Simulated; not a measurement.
{"formula": "TlCuBr5", "space_group": "C2/c", "property": "electric field gradients and quadrupole couplings", "method": {"name": "r²SCAN+U+rVV10 (U = 3 eV on Cu)", "program": "dft", "known_error": "In our tests on 74 crystals, none a known magnet or with a U, 83 quadrupole couplings lay typically 10% from the measured ones, but small ones can be far off, and in four salts with nearly degenerate d orbitals Fe's Mössbauer splittings were mostly 1.6 to 3 times too large."}, "notes": ["The gradients are for atoms at rest. Vzz is the tensor's principal value of largest size. A coupling is the size of eQVzz/h, for the isotope's tabulated quadrupole moment Q (Stone, IAEA, INDC(NDS)-0833, 2021). A site's number counts its element's sites in the structure's order.", "Spin–orbit coupling is left out, which can move the gradients at and beside Tl. In our tests it moved some heavy elements' by next to nothing, and Bi's in Bi₂Se₃ by over half.", "We haven't compared a gradient at Tl with measurement, so the known error doesn't cover it.", "The gradients are those of the magnetic state, whose order, uneven filling of the orbitals or slight distortion can give a site a gradient or an asymmetry that the structure's symmetry forbids. Where it makes a site's atoms differ, the largest is given. An NQR line leaves out the hyperfine field of that order, which would split it.", "The remaining notes are on the crystal's structure and ground state.", "In our tests on five chlorides and bromides, the gap in r²SCAN with a U was up to 1.5 eV too narrow.", "r²SCAN+U+rVV10 can choose the wrong magnetic order, or give one to a crystal that really has none.", "Where Cu is beyond divalent, the gap and the moments can be false: r²SCAN with a U gave both to LaCuO₃, whose films are paramagnetic metals (Wang et al., arXiv:2504.07369, 2025)."], "caution": "Some of these results are doubtful; see the notes after them.", "values": {"sites": {"Tl": {"Vzz_1e21_V_per_m2": -21.6, "asymmetry": 0.1}, "Cu": {"Vzz_1e21_V_per_m2": -8.62, "asymmetry": 0.29, "Vzz_axis": "at 88° to its shortest bond (to Br)", "isotope": "63Cu", "quadrupole_coupling_size_MHz": 45.9, "highest_NQR_line_MHz": 23.3}, "Br1": {"Vzz_1e21_V_per_m2": -38.2, "asymmetry": 0.88, "isotope": "79Br", "quadrupole_coupling_size_MHz": 285, "highest_NQR_line_MHz": 160}, "Br2": {"Vzz_1e21_V_per_m2": -32.5, "asymmetry": 0.81, "isotope": "79Br", "quadrupole_coupling_size_MHz": 243, "highest_NQR_line_MHz": 134}, "Br3": {"Vzz_1e21_V_per_m2": 55.8, "asymmetry": 0.07, "isotope": "79Br", "quadrupole_coupling_size_MHz": 416, "highest_NQR_line_MHz": 208}}}, "structure": {"cell": {"a": 11.555, "b": 8.477, "c": 10.197, "beta": 115.92}, "sites": [["Tl", "4e", 0, 0.3512, 0.25], ["Cu", "4a", 0, 0, 0], ["Br", "4e", 0, 0.0231, 0.25], ["Br", "8f", 0.0182, 0.2736, 0.9899], ["Br", "8f", 0.2173, 0.4945, 0.3639]], "relaxed_in": "r²SCAN+U+rVV10 (U = 3 eV on Cu)", "starting_structure": "a calculated one from the Alexandria database"}, "ground_state": {"method": "r²SCAN+U+rVV10", "program": "dft", "energy_above_hull_meV_per_atom": 97, "magnetic_order": "antiferromagnetic"}, "notes_on_the_results": {"notes": ["By Löwdin's projections, Cu's d orbitals hold 9.58 electrons, and dxy + dx²−y² − (dxz + dyz)/2 − dz² is −0.34, with z along the axis of Vzz. These counts move charge from anions to cations, so they compare only between sites with like neighbours, and to about 0.03 electron. A positive imbalance makes Vzz more positive, but uneven p orbitals, which aren't counted, often outweigh it.", "Where the asymmetry is near 1, Vzz's sign and axis say little.", "The remaining notes are on the crystal's structure and ground state.", "The crystal's relaxation moved far from the starting structure.", "The crystal's strongest bonds, judged by their lengths, formed chains before its relaxation, and now form a three-dimensional network.", "The electrons with a U may settle in several states, and this is the lowest that a search found in this cell.", "The ground state's band edges weren't searched for again with spin–orbit coupling, so its gap with that may be too wide."]}, "run_times": {"this_property": ["r²SCAN+U+rVV10 single point with electric field gradients (28 atoms, 48 k-points, spin-polarised): 80 s on 16 vCPUs (Intel Xeon).", "r²SCAN+U+rVV10 single point (28 atoms, 48 k-points, spin-polarised): 81 s on 16 vCPUs (Intel Xeon).", "Together these used 43 vCPU-minutes."]}}